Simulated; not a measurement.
{"formula": "NbPd2", "space_group": "Immm", "property": "optical response and colour of a metal", "method": {"name": "r²SCAN", "program": "dft", "known_error": "In our tests on 21 metals, its reflectance near 633 nm missed the measured one by 4 percentage points in the median, but by 19 to 28 in copper, TiN and AuAl₂, and in an earlier test by 38 in VN."}, "notes": ["The spectrum is that of independent particles, without local fields or spin–orbit coupling. The free electrons' damping isn't calculated, but taken as 0.1 eV. The transitions between bands are smeared by 0.1 eV, and their lifetimes, which would smooth peaks and dips, are left out.", "A reflectance is a flat surface's at normal incidence, and the colour is that of its mirror reflection in daylight. They and ε are means over polarisations. The film is free-standing and has that mean ε, and the sunlight is AM1.5G. The sphere is far smaller than the wavelength, and a value for a range is a mean over photon energy. The dip is the lowest clear local minimum from 390 to 750 nm, and its place is only rough.", "The lowest plasmon is taken as the first energy at which ε₁ rises through zero with an ε₂ under 2, or under 5 if that zero is sharp. The strongest peak of energy loss can lie far higher. Over 8 eV ε₁ often grazes zero, so the plasmon can be many eV wide, and another zero could have counted. Its energy hasn't been tested against measurement."], "values": {"unscreened_plasma_energy_of_free_electrons_eV": 6.0, "least_unscreened_plasma_energy_over_polarisations_eV": 4.47, "polarisation_of_plasmon_and_onset": "along a", "lowest_plasmon_eV": 10.58, "interband_onset_eV": null, "reflectance_percent": {"450 nm": 53, "550 nm": 51, "633 nm": 56, "650 nm": 56}, "permittivity_at_633_nm": {"ε1": 3.1, "ε2": 24}, "dip_in_reflectance": {"wavelength_nm": 550, "reflectance_percent": 51}, "interband_ε2": {"0.5 eV": 30, "0.75 eV": 24, "1 eV": 25, "1.25 eV": 28, "1.5 eV": 24, "2 eV": 24, "3 eV": 21, "5 eV": 9.2}, "colour_CIELAB": {"L*": 78, "a*": 2, "b*": 0, "C*": 2}, "sunlight_absorbed_by_an_opaque_piece_percent": 40, "daylight_through_a_10_nm_film_percent": 20, "width_of_hyperbolic_range_eV": 0.0, "absorption_of_a_small_sphere_in_water_um2_per_um3": {"400 to 700 nm": 11, "700 to 1350 nm": 4.5}, "mean_interband_ε2_from_800_to_2500_nm": 26}, "structure": {"cell": {"a": 2.827, "b": 3.93, "c": 8.41}, "sites": [["Nb", "2a", 0, 0, 0], ["Pd", "4i", 0, 0, 0.3336]], "relaxed_in": "r²SCAN", "starting_structure": "a calculated one from the Materials Project"}, "ground_state": {"method": "r²SCAN", "program": "dft", "energy_above_hull_meV_per_atom": 0, "magnetic_order": "none"}, "notes_on_the_results": {"notes": ["The free electrons' plasma energy is 6.00 eV (7.1 along a, 6.1 along b and 4.5 along c). The plasmon is given for light polarised along a, where the crystal conducts best. With the transitions between bands, the lowest plasmon lies at 10.58 eV, where that polarisation's ε₁ rises through zero and ε₂, with the free electrons' part, is 1.7.", "Up to 8 eV, the mean ε₂ of the transitions between bands has local peaks of 29 at 1.2 eV and 26 at 3.4 eV. For light polarised along a, the ε₂ of the transitions between bands is already over 1 at 0.3 eV, the lowest energy that is looked at, so no onset is given. A clear window, in which it stays under 1 just above the plasmon, is looked for only where the plasmon lies under 5 eV.", "At 633 nm, by axis, ε is −4.7 + 25i along a, 0.16 + 16i along b and 14 + 32i along c. Depending on the polarisation, it reflects 61% along a, 50% along b and 57% along c, a contrast of 11 points.", "The absorption of a small sphere of it in water has no strong, clear peak between 0.5 and 5 eV, but rises to 49 μm² per μm³ by 5 eV. The sphere's plasmon needs ε₁ near −3.5 and a small ε₂.", "From 0.90 eV to 3.43 eV, ε₁ is negative for one polarisation and positive for another. But to count as hyperbolic it has to be larger in size than ε₂ in both, and no such range is 0.05 eV wide. Within that stretch it comes nearest at 1.60 eV, where ε is −8.4 + 27i along a, −10 + 22i along b and 20 + 20i along c."]}, "run_times": {"this_property": ["r²SCAN single point with independent-particle optics (3 atoms, 1,280 k-points, 30 empty bands): 8.1 min on 4 vCPUs (AMD EPYC)."]}}